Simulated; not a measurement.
{"formula": "Ag2Pd2RhO6", "space_group": "C2/m", "property": "altermagnetism and spin splitting", "method": {"name": "r²SCAN", "program": "dft", "known_error": "Its classing of a given order agreed with a second analysis for all 137 antiferromagnets in our tests, so it is as sure as the calculated order and structure."}, "notes": ["These values belong to the calculated collinear order, which may well not be the real one, and another order would have others.", "In the calculated order, spins are opposed in all of the Pd–Pd pairs at 3.00 Å and in none at 3.14 Å. The real crystal's pattern can be another.", "The remaining notes are on the crystal's structure and ground state.", "Without a U, r²SCAN can turn an insulating oxide or halide with moments into a metal.", "r²SCAN can give a metal moments that are too large, or that the real one lacks, and can choose the wrong order."], "caution": "The crystal's structure or ground state is in some doubt; see the notes after the results.", "structure": {"cell": {"a": 5.409, "b": 9.179, "c": 6.341, "beta": 102.64}, "sites": [["Ag", "4g", 0, 0.1657, 0], ["Pd", "4h", 0, 0.3368, 0.5], ["Rh", "2c", 0, 0, 0.5], ["O", "4i", 0.369, 0, 0.6605], ["O", "8j", 0.1196, 0.1671, 0.3353]], "relaxed_in": "r²SCAN", "starting_structure": "a calculated one from the Alexandria database"}, "values": {"is_altermagnet": false, "largest_spin_moment_within_a_sphere_μB": 0.22}, "ground_state": {"method": "r²SCAN", "program": "dft", "energy_above_hull_meV_per_atom": 97, "magnetic_order": "antiferromagnetic", "kind_of_order_is_decided_in_this_method": false}, "notes_on_the_results": {"notes": ["It isn't an altermagnet, since a translation takes one spin's atoms to the other's, which makes the two spins' bands the same at every k-point. None of the orders that were searched is one.", "The remaining notes are on the crystal's structure and ground state.", "The magnetic order is undecided, since the lowest states are too close to rank with confidence."]}}